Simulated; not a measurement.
{"formula": "C8H7Cl4N2O2", "space_group": "P2_1/m", "property": "orbital make-up of the electronic states", "method": {"name": "r²SCAN+rVV10, with Löwdin's projections of the states", "program": "our DFT code", "known_error": "In our tests on 61 crystals, our DFT code and VASP agreed within 0.05 eV on a centre and 1 point on a share nine times in ten, but another choice of orbitals often changes a share by 10 to 60% of itself, and typically moves a centre by 0.1 eV, or by 0.3 for an early metal's d and 0.7 for a metal's p."}, "notes": ["Our DFT code projects the states on free atoms' orbitals, made orthogonal by Löwdin's method, and our own script averages over energy, so counts and shares are approximate.", "A shell's centre is the mean energy of the middle 80% of its filled states, over all its element's atoms, and its marks are the means around their 10% and 90% points. Its count includes its share of the bonds, so a formally empty shell has one too.", "Energies are from the Fermi level, and states are counted down to −12 eV. A shell may have gaps between its marks, so its centre is a mean and needn't be a level. Weight in a distant band can pull a mark far out, and the centre too.", "Densities of states are of both spins, and are converged to about 5%, except beside narrow peaks and in dips. Those at the Fermi level are averaged over about 0.1 eV, so beside a steep edge they take in its tail.", "The rest of the states lies in shells that aren't named, such as most elements' outer s, or in no orbital, as between the atoms."], "caution": "Some of these results are doubtful; see the notes after them.", "structure": {"cell": {"a": 3.723, "b": 16.457, "c": 8.769, "beta": 101.12}, "sites": [["C", "2e", 0.2095, 0.25, 0.2283], ["C", "2e", 0.2929, 0.25, 0.075], ["C", "4f", 0.2943, 0.5734, 0.5171], ["C", "4f", 0.3354, 0.5431, 0.3663], ["C", "4f", 0.4728, 0.5265, 0.6502], ["H", "2e", 0.3954, 0.25, 0.7463], ["H", "2e", 0.4672, 0.25, 0.3126], ["H", "2e", 0.5942, 0.25, 0.589], ["H", "4f", 0.0547, 0.1956, 0.2462], ["H", "4f", 0.2017, 0.1988, 0.5826], ["O", "4f", 0.1155, 0.6367, 0.5327], ["N", "2e", 0.3515, 0.25, 0.626], ["N", "2e", 0.3681, 0.25, 0.9534], ["Cl", "4f", 0.135, 0.6001, 0.2089], ["Cl", "4f", 0.4349, 0.5625, 0.8294]], "relaxed_in": "r²SCAN+rVV10", "starting_structure": "a measured one from the Crystallography Open Database"}, "values": {"filled_shells": {"C 2p": {"electrons_per_atom": 2.4, "centre_eV": -6.51, "lower_mark_eV": -10.2, "upper_mark_eV": -2.5}, "H 1s": {"electrons_per_atom": 0.5, "centre_eV": -8.16, "lower_mark_eV": -9.7, "upper_mark_eV": -4.8}, "O 2p": {"electrons_per_atom": 4.7, "centre_eV": -4.48, "lower_mark_eV": -8.3, "upper_mark_eV": -2.1}, "N 2p": {"electrons_per_atom": 3.9, "centre_eV": -6.96, "lower_mark_eV": -9.6, "upper_mark_eV": -3.9}, "Cl 3p": {"electrons_per_atom": 5.0, "centre_eV": -4.49, "lower_mark_eV": -7.8, "upper_mark_eV": -2.5}}, "states_at_the_fermi_level_per_eV_per_atom": 0.045, "mean_states_per_eV_per_atom_in_ranges_from_the_fermi_level": {"−1.5 to 0 eV": 0.051, "−0.3 to 0 eV": 0.048, "0 to 0.3 eV": 0.048, "0 to 1.5 eV": 0.029}, "shares_at_the_fermi_level_percent": {"C 2p": 53, "O 2p": 35, "Cl 3p": 9, "the rest": 2}, "states_at_the_fermi_level_per_eV_per_atom_of_its_element": {"C 2p": 0.069, "H 1s": 0.001, "O 2p": 0.18, "N 2p": 0.001, "Cl 3p": 0.024}}, "ground_state": {"method": "r²SCAN+rVV10", "program": "our DFT code", "energy_above_hull_meV_per_atom": 259, "magnetic_order": "none"}, "notes_on_the_results": {"notes": ["What a shell has below the lowest energy that is counted, as in the 2s bands of N, O and F, is left out, so its count can be short. That limit may run through a band here, so the marks and centres of C 2p may depend on it.", "Within 1.5 eV of the Fermi level the density of states, per eV and atom and averaged over about 0.1 eV, is highest (0.14) at −1.40 eV. It stays above half of that from −1.98 to −1.27 eV, which reaches beyond those 1.5 eV. Within 1.5 eV of the Fermi level it is lowest (0.000) at the upper end of that range.", "The remaining notes are on the crystal's structure and ground state.", "The ground state's Fermi level lies about 0.7 eV above a gap of about 0.6 eV, with 2 electrons between them for every 46 atoms, and about 0.7 eV below a gap of about 2.0 eV, with 2 holes between them for every 46 atoms."]}, "run_times": {"this_property": ["Our DFT code, r²SCAN+rVV10 single point with density of states (46 atoms, 120 k-points, 576-point k-mesh for the density of states): 1.9 min on 16 vCPUs (AMD EPYC)."]}}